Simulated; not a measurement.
{"material": "amorphous Hf₃₈Zr₂₉La₂₁Mg₁₂ oxynitride with 40% N", "nominal_atomic_percent": {"Hf": 15.33, "La": 8.47, "Mg": 4.84, "N": 23.87, "O": 35.8, "Zr": 11.7}, "how_its_cells_were_made": "The learned potential PET-MAD-S 1.6 cooled 6 melts of about 101 atoms (starting temperature 4400 to 4500 K) at 97 to 99 K/ps, with its pressure corrected to DFT's, to 45% of their starting temperature, and then to 300 K in a few ps. VASP, in r²SCAN+rVV10 without spin, then relaxed each glass's atoms and volume at 0 K. Springs kept the hot anions from pairing. So fast a quench leaves more disorder than a real glass has, and the composition may really crystallise or unmix.", "cell": "Number 2 of 6. One cell's values scatter about the glass's.", "atoms_in_the_cell": {"Hf": 16, "La": 8, "Mg": 5, "N": 24, "O": 37, "Zr": 12}, "structure": {"method": "A learned potential's quench, last relaxed in r²SCAN+rVV10 by our DFT code.", "cubic_cell_side_angstrom": 11.2, "positions_angstrom": {"Hf": [[6.05, 2.3, 8.92], [7.59, 4.53, 7.34], [10.93, 3.31, 8.39], [2.67, 2.12, 3.06], [4.09, 7.86, 4.15], [0.11, 9.81, 6.14], [9.72, 8.02, 4.03], [7.13, 6.24, 4.21], [6.43, 4.59, 0.05], [9.83, 2.37, 2.08], [5.7, 9.81, 5.97], [4.26, 10.34, 2.26], [0.8, 2.25, 5.39], [8.78, 2.44, 10.42], [8.91, 5.9, 9.74], [3.86, 5.27, 2.09]], "La": [[0.59, 10.71, 2.74], [1.14, 6.1, 6.2], [3.53, 7.46, 10.8], [3.2, 4.35, 8.78], [2.67, 1.12, 8.17], [7.56, 10.54, 3.07], [6.11, 10.22, 10.06], [8.64, 0.49, 6.94]], "Mg": [[2.34, 10.36, 11.14], [1.22, 2.07, 0.2], [9.55, 4.82, 5.02], [5.54, 1.75, 6.02], [10.69, 0.1, 10.04]], "N": [[7.34, 3.96, 9.38], [10.39, 6.88, 10.99], [10.84, 6.38, 3.19], [7.48, 0.98, 9.5], [8.77, 6.67, 5.52], [10.24, 1.39, 0.42], [1.84, 5.75, 1.41], [8.45, 1.49, 3.28], [8.15, 7.28, 2.76], [0.41, 8.93, 4.31], [5.52, 9.38, 3.9], [2.81, 0.52, 1.64], [4.34, 8.12, 6.25], [7.57, 6.51, 8.2], [8.03, 4.56, 3.58], [2.9, 4.1, 3.65], [0.64, 2.25, 3.07], [9.17, 9.47, 5.56], [8.05, 3.33, 1.04], [5.62, 0.83, 2.06], [10.0, 4.22, 9.99], [1.36, 3.01, 7.2], [7.81, 6.17, 0.24], [5.06, 5.97, 3.78]], "O": [[5.47, 2.93, 4.53], [4.88, 5.81, 0.44], [10.84, 0.66, 5.77], [2.05, 9.1, 9.54], [10.1, 1.59, 8.74], [4.59, 0.89, 9.98], [1.6, 6.31, 9.55], [1.43, 0.57, 10.14], [4.69, 6.0, 9.05], [4.26, 9.64, 0.4], [3.21, 5.26, 6.64], [7.43, 9.53, 0.62], [2.55, 1.43, 4.94], [6.92, 9.03, 7.39], [9.54, 4.07, 6.97], [5.37, 3.64, 1.68], [6.74, 0.26, 5.56], [10.7, 4.22, 1.5], [10.2, 9.47, 10.56], [4.66, 8.59, 8.94], [1.3, 9.08, 1.18], [3.59, 7.4, 2.11], [6.1, 5.4, 6.23], [2.84, 3.08, 1.09], [10.26, 9.55, 7.96], [2.84, 9.41, 3.43], [4.43, 10.8, 7.15], [10.21, 6.89, 8.24], [2.28, 6.76, 4.36], [1.27, 3.5, 9.96], [4.49, 2.58, 7.53], [9.7, 9.46, 2.37], [0.15, 4.19, 4.92], [7.07, 2.54, 7.07], [4.95, 3.35, 10.32], [1.23, 8.17, 7.17], [1.81, 10.63, 6.97]], "Zr": [[1.48, 7.67, 2.65], [3.05, 9.12, 7.62], [9.05, 8.44, 0.74], [0.54, 5.27, 10.99], [8.79, 8.01, 7.11], [0.15, 8.17, 9.37], [8.97, 5.51, 1.87], [6.85, 2.72, 2.92], [4.34, 4.55, 5.12], [5.62, 7.09, 7.75], [0.87, 4.66, 2.98], [4.47, 1.89, 0.63]]}}, "density": {"method": "The volume that VASP's r²SCAN+rVV10 gave after the learned potential's quench.", "known_error": "It was 4% from the measured density (root mean square) in 45 oxide glasses and dense films.", "g_per_cm3": 7.22}, "thermal_conductivity": {"method": "Calculated by the harmonic theory of Allen and Feldman, in r²SCAN+rVV10 without spin, by our plane-wave PAW DFT code. That relaxed the cell's atoms again at its volume, to 0.003 eV/Å, and found its force constants by perturbation theory, at 500 eV and Γ. They were interpolated to 4×4×4 wavevectors, with the long-ranged forces of the Born charges. A mode's diffusivity sums its couplings to the others by the heat flux, and we gave that sum's delta function a Gaussian's standard deviation of 1.1 meV, which is four spacings of the lower half of the modes. The modes have Bose–Einstein statistics, and the structure is frozen at every temperature. Anharmonicity, the long free paths of sound waves, any electrons' heat and a film's interfaces are left out.", "known_error": "It usually reads low, and it failed its check on films. For about 55 bulk oxide glasses at room temperature, it gave a median 0.8 of the measured value, and 0.65 to 1.1 for eight in ten. About a quarter of those were measured as diffusivities, which we multiplied by our own heat capacities. For 19 oxide and nitride films the median was 0.8 too, but that range was 0.5 to 1.6, and it predicted the changes between one laboratory's films no better than assuming none. In–Zn and In–Ga–Zn oxides read 0.45 to 0.75, and no oxide of Hf or Zr could be checked. Other temperatures are nearly unchecked, and the cold values can be much lower still, as Si₃N₄'s was at 100 K.", "at_300_k_w_per_m_k": 0.757, "along_x_y_and_z_at_300_k_w_per_m_k": [0.8, 0.741, 0.73], "by_temperature_w_per_m_k": {"100 K": 0.38, "150 K": 0.521, "200 K": 0.627, "250 K": 0.703, "300 K": 0.757, "400 K": 0.823, "500 K": 0.86, "600 K": 0.881}}, "dielectric_response": {"method": "Perturbation theory in r²SCAN+rVV10 by our DFT code, on a shifted 2×2×2 mesh, with the ions' part from the harmonic modes at Γ. One soft mode can dominate that part in a cell.", "known_error": "These weren't themselves checked against measurements. In 356 oxide cells both constants were a median 2% above those of a method in VASP, whose static constant erred by about 25% against measured oxides. That one was 1.6 to 1.8 times too high for five of nine films with much La or Zr, and only 0.4 to 0.6 of the four highest measured constants, those of Nb₂O₅, SrTa₂O₆, LaLuO₃ and a bismuth borate.", "electronic_dielectric_constant": 5.5, "static_dielectric_constant": 24.9, "mean_born_charges_e": {"Hf": 4.42, "La": 4.45, "Mg": 2.23, "N": -3.21, "O": -2.62, "Zr": 4.7}}, "run_times": ["r²SCAN+rVV10 relaxation, perturbation theory with a field and Allen–Feldman sums in our DFT code (102 atoms): 732 s on 16 vCPUs (AMD EPYC)."]}